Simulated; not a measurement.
{"formula": "Sb(HF2)F4", "space_group": "C2/m", "property": "band gap", "method": {"name": "HSE06, without phonons or spin–orbit coupling, but for the values that name the coupling", "program": "dft"}, "notes": ["The change that spin–orbit coupling makes to the gap is from HSE06 made self-consistent with it.", "Coordinates of k are in the reciprocal axes of the conventional cell."], "values": {"band_gap_eV": 6.79, "gap_type": "indirect", "valence_top_at": "zone-boundary point k = (0, 1, 0)", "conduction_bottom_at": "Γ", "least_direct_gap_eV": 7.08, "least_direct_gap_at": "Γ", "band_gap_with_spin_orbit_eV": 6.79, "least_direct_gap_with_spin_orbit_eV": 7.09}, "structure": {"cell": {"a": 5.09, "b": 8.345, "c": 5.275, "beta": 114.62}, "sites": [["Sb", "2a", 0, 0, 0], ["H", "2d", 0, 0.5, 0.5], ["F", "4i", 0.4188, 0, 0.2628], ["F", "8j", 0.0671, 0.156, 0.7818]], "relaxed_in": "r²SCAN+rVV10", "starting_structure": "a calculated one from the Alexandria database"}, "ground_state": {"method": "r²SCAN+rVV10", "program": "dft", "energy_above_hull_meV_per_atom": 9, "band_gap_eV": 5.25, "band_gap_with_spin_orbit_eV": 5.26, "magnetic_order": "none"}, "notes_on_the_results": {"on_the_method": {"known_error": "In our tests on 19 halides to which it gave over 6 eV, HSE06 was 2 eV narrower than the measured gap on average."}}, "run_times": {"this_property": ["HSE06 single point with band energies (8 atoms, 63 k-points, bands at 5 k-points): 8 s on 16 vCPUs (AMD EPYC).", "HSE06 single point (8 atoms, 36 k-points): 5 s on 16 vCPUs (AMD EPYC).", "HSE06+SOC single point (8 atoms, 36 k-points): 20 s on 16 vCPUs (AMD EPYC).", "Together these used 8.8 vCPU-minutes."]}}